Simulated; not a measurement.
{"formula": "Y4InAl3", "space_group": "P4/mmm", "property": "relaxed structure and formation energy", "method": {"name": "r²SCAN", "program": "dft", "known_error": "On alloys and other crystals with few anions or none in our tests, it missed measured formation enthalpies by 0.05 eV per atom and volumes by 1.5% on average. Its competing phases and elements may have used any of our builds. Put on one zero, their energies agreed within 0.13 meV per atom in nine of ten, but about one magnetic run in fifty ended in another state."}, "notes": ["A learned potential took the relaxation's first steps, and DFT finished it. No distortion of lower symmetry was looked for, except any that an order of spins or orbitals brings, so the crystal may be unstable against one.", "The hull is built from a list of measured and predicted phases of these elements, in the same method. Most of those were relaxed by a learned potential and then loosely by DFT, which in a few left the potential's cell as it was.", "In our tests the cohesive energies of 22 transition metals missed by 0.4 eV per atom on average, and a compound carries its elements' errors in proportion.", "The states at the Fermi level are averaged over about 0.1 eV.", "A label such as Y1 counts that element's sites, in the structure's order.", "The formation energy is relative to hcp Y (ferromagnetic in r²SCAN, unlike the real metal; the moments lower that metal by about 40 meV per Y atom), tetragonal In and fcc Al.", "Our list of phases has no other structure of this formula, so none was compared."], "values": {"formation_energy_eV_per_atom": -0.477, "energy_above_hull_meV_per_atom": 57, "cohesive_energy_eV_per_atom": 4.18, "band_gap_eV": 0.0, "states_at_fermi_level_per_eV_per_atom": 0.33, "unenhanced_sommerfeld_coefficient_mJ_per_K2_per_mol_of_atoms": 0.78, "density_g_per_cm3": 4.74, "volume_Å3_per_atom": 24.16, "magnetic_order": "none", "dimensions_of_bonding": 3, "is_polar": false, "nearest_neighbours_Å": {"Y–Al": 3.12, "Y–In": 3.24}, "neighbours": {"Y1": "4 Al at 3.13 Å, 4 In at 3.24 Å and 5 Y (1 at 3.60 and 4 at 3.63 Å)", "Y2": "8 Al (4 at 3.12 and 4 at 3.13 Å) and 6 Y (1 at 3.55, 1 at 3.60 and 4 at 3.63 Å)", "In": "8 Y at 3.24 Å and 4 In at 3.63 Å", "Al1": "8 Y at 3.12 Å", "Al2": "8 Y at 3.13 Å"}, "shortest_distances_of_other_pairs_Å": {"Al–Al": 3.57, "In–Al": 3.78}, "lowest_mixture_of_other_formulas": [{"formula": "YAl", "space_group": "Pbcm", "share_of_atoms": 0.5, "formation_energy_eV_per_atom": -0.479, "structure_is_by_analogy": true}, {"formula": "Y3In2", "space_group": "I4/mcm", "share_of_atoms": 0.312, "formation_energy_eV_per_atom": -0.592, "structure_is_by_analogy": true}, {"formula": "YAl2", "space_group": "Fd-3m", "share_of_atoms": 0.188, "formation_energy_eV_per_atom": -0.581, "structure_is_from": "the Materials Project"}], "energy_above_that_mixture_meV_per_atom": 57}, "structure": {"cell": {"a": 3.627, "c": 14.694}, "sites": [["Y", "2g", 0, 0, 0.1346], ["Y", "2g", 0, 0, 0.3793], ["In", "1c", 0.5, 0.5, 0], ["Al", "1d", 0.5, 0.5, 0.5], ["Al", "2h", 0.5, 0.5, 0.2573]], "relaxed_in": "r²SCAN", "before_relaxation": {"source": "a calculated one from the Alexandria database", "space_group": "P4/mmm", "cell": {"a": 3.612, "c": 14.879}, "sites": [["Y", "2g", 0, 0, 0.1357], ["Y", "2g", 0, 0, 0.3796], ["In", "1c", 0.5, 0.5, 0], ["Al", "1d", 0.5, 0.5, 0.5], ["Al", "2h", 0.5, 0.5, 0.2577]]}}, "notes_on_the_results": {"notes": ["The relaxed crystal is itself among the listed phases, one from Alexandria.", "No lower state came from starting with parallel or opposed spins."]}, "run_times": {"relaxation_and_ground_state": ["The learned potential PET-MAD, first guess at the structure, which DFT may not use (8 atoms): 10 s on 4 vCPUs (Intel Xeon).", "r²SCAN single point, 12 runs: from 7 s (8 atoms, 196 k-points, light settings) to 24 s (16 atoms, 100 k-points, spin-polarised, light settings) on 4 vCPUs (AMD EPYC), summing to 2.9 min.", "r²SCAN single point (16 atoms, 128 k-points, spin-polarised, light settings): 37 s on 16 vCPUs (Intel Xeon).", "r²SCAN relaxation (8 atoms, 200 k-points, 4 steps): 14 s on 4 vCPUs (AMD EPYC).", "r²SCAN single point with band energies (8 atoms, 256 k-points, bands at 130 k-points): 8 s on 16 vCPUs (AMD EPYC).", "Together these used 25 vCPU-minutes."]}}